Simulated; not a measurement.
{"formula": "C10H10N6O", "space_group": "C2/c", "property": "spin–orbit splittings at the band edges", "method": {"name": "r²SCAN with spin–orbit coupling", "program": "dft", "known_error": "In our tests on 11 semiconductors with no atom heavier than tellurium, r²SCAN's split-off energies were typically 5% under the measured ones (in Carrier and Wei, arXiv:cond-mat/0403409), while its gaps are usually too narrow, and its spin splittings have had only one test against measurement (Sakano et al., arXiv:1205.3005)."}, "notes": ["The bands, and so the gap, were made self-consistent with spin–orbit coupling, with no atom moved.", "The crystal has an inversion, which with time reversal keeps every level twofold, so no band's spins are split.", "Coordinates of k are in the reciprocal axes of the conventional cell.", "The remaining notes are on the crystal's structure and ground state.", "In a crystal of molecules, the gap in r²SCAN+rVV10 was typically 35 to 45% narrower than by G₀W₀ in our tests."], "values": {"r²SCAN_gap_without_the_coupling_eV": 3.59, "r²SCAN_gap_with_the_coupling_eV": 3.59, "valence_top_at": "zone-boundary point k = (1, 0, 0)", "conduction_bottom_at": "zone-boundary point k = (1, 0, 0)", "valence_spin_splitting_meV": 0, "valence_spin_splitting_coefficient_α_eV_Å": 0, "conduction_spin_splitting_meV": 0, "conduction_spin_splitting_coefficient_α_eV_Å": 0}, "structure": {"cell": {"a": 13.612, "b": 9.368, "c": 7.896, "beta": 100.22}, "sites": [["C", "8f", 0.0214, 0.1459, -0.0033], ["C", "8f", 0.0651, 0.1003, 0.4503], ["C", "8f", 0.0859, 0.045, 0.9478], ["C", "8f", 0.1871, 0.213, 0.8042], ["C", "8f", 0.2386, 0.4821, 0.0992], ["H", "8f", 0.0389, 0.2588, -0.0044], ["H", "8f", 0.0522, 0.4856, 0.2209], ["H", "8f", 0.1145, 0.1763, 0.4044], ["H", "8f", 0.13, 0.2941, 0.7758], ["H", "8f", 0.2243, 0.4168, 0.5345], ["O", "4e", 0, 0.5478, 0.25], ["N", "8f", 0.1737, 0.0904, 0.8905], ["N", "8f", 0.1765, 0.4097, 0.1748], ["N", "8f", 0.224, 0.2854, 0.2374]], "relaxed_in": "r²SCAN+rVV10", "starting_structure": "a measured one from the Crystallography Open Database"}, "ground_state": {"method": "r²SCAN+rVV10", "program": "dft", "energy_above_hull_meV_per_atom": 241, "magnetic_order": "none"}, "notes_on_the_results": {"notes": ["Without the coupling, neither edge is a threefold level that lies clear of the other bands, so no split-off energy is given.", "The remaining notes are on the crystal's structure and ground state.", "Its volume ends 7% smaller than in the measured structure from which it began. The calculation leaves out thermal and zero-point expansion."]}, "run_times": {"this_property": ["r²SCAN single point, 2 runs (54 atoms): 6 s (24 k-points) and 14 s (80 k-points) on 16 vCPUs (AMD EPYC).", "r²SCAN single point with band energies, 2 runs (54 atoms, 24 k-points): 11 s (bands at 26 k-points) and 16 s (bands at 76 k-points) on 16 vCPUs (AMD EPYC).", "r²SCAN+SOC single point with band energies (54 atoms, 24 k-points, with a search for the band edges over many further k-points): 16 s on 16 vCPUs (AMD EPYC).", "Together these used 17 vCPU-minutes."]}}